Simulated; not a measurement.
{"formula": "Sc6Hf2Zr", "space_group": "P-6m2", "property": "magnetic moments under pressure", "method": {"name": "r²SCAN, from cells of slightly less and more volume with the shape and atoms relaxed, at 0 K", "program": "dft", "known_error": "In our tests of r²SCAN on three strongly magnetic metals, the net moment's fall with pressure was within 12% of the measured one in two of them, but three times too small in YFe₂, and in 29 crystals whose d ln m/d ln V was 1 or more, another meta-GGA found no magnetic order in half, and typically differed by a factor of two in the rest."}, "notes": ["The values leave out spin–orbit coupling."], "caution": "Some of these results are doubtful; see the notes after them.", "structure": {"cell": {"a": 3.256, "c": 23.701}, "sites": [["Sc", "2g", 0, 0, 0.2238], ["Sc", "2g", 0, 0, 0.4352], ["Sc", "2h", "1/3", "2/3", 0.1087], ["Hf", "2h", "1/3", "2/3", 0.3308], ["Zr", "1a", 0, 0, 0]], "relaxed_in": "r²SCAN", "starting_structure": "a calculated one from the Alexandria database"}, "values": {"log_moment_slope_with_log_volume": -0.35, "hydrostatic_bulk_modulus_GPa": 67.6}, "ground_state": {"method": "r²SCAN", "program": "dft", "energy_above_hull_meV_per_atom": 46, "magnetic_order": "ferromagnetic", "kind_of_order_is_decided_in_this_method": false}, "notes_on_the_results": {"notes": ["With 2% less and more volume (steps of 0.02 in ln V), and the shape and atoms relaxed, in the same magnetic order, the pressure changes by +1.40 and −1.31 GPa, which is a bulk modulus of 67.6 GPa. Each 1% of volume changes a by 0.32% and c by 0.37%.", "The integral of the spin density's size, which is 0.32 μB per atom, changes by +0.68% when squeezed and by −0.71% when stretched, so d ln m/d ln V is −0.35. The net moment changes by +0.028 and −0.031 μB per formula unit.", "Its elastic constants didn't settle whether the structure is mechanically stable, and these results are for it with its symmetry kept.", "The remaining notes are on the crystal's structure and ground state.", "The magnetic order is undecided, since the lowest states are too close to rank with confidence. DFT often gives a metal weak moments that the real one lacks, so this one's may not be real."]}, "run_times": {"this_property": ["r²SCAN relaxation in a fixed cell, 5 runs (9 atoms, 675 k-points, spin-polarised): from 34 s (2 steps) to 63 s (4 steps) on 16 vCPUs, summing to 4.1 min."]}}